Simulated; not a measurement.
{"formula": "Mg2GeSiN4", "space_group": "Pmn2_1", "property": "point defect", "of": {"defect": "C on N's site", "site": ["N", "4b", 0.2395, 0.8121, 0.0858]}, "method": {"name": "HSE06 supercell at one k-point, with the atoms held where r²SCAN left them after a search in PBEsol, and corrected for its size", "program": "VASP 6.6.1, with our DFT code for the band gap and the permittivities, and pydefect 0.10.1 for the correction", "known_error": "Only two deep acceptors' levels were checked, which were 0.06 and 0.13 eV deeper than measured."}, "notes": ["Only the nearest neighbours are listed, so longer bonds may be left out.", "The remaining notes are on the crystal's structure and ground state.", "The gap in r²SCAN is typically 20 to 30% too narrow, by our tests."], "caution": "Some of these results are doubtful; see the notes after them.", "values": {"host_band_gap_eV": 3.97, "stable_charges": [0, -1], "further_charges_may_be_stable": true, "transition_levels": [{"charges": "0/-1", "above_valence_band_eV": 1.71, "below_conduction_band_eV": 2.26}]}, "structure": {"cell": {"a": 6.137, "b": 5.701, "c": 5.083}, "sites": [["Mg", "4b", 0.2497, 0.1688, 0], ["Ge", "2a", 0, 0.3494, 0.4904], ["Si", "2a", 0, 0.657, 0.99], ["N", "2a", 0, 0.377, 0.1261], ["N", "2a", 0, 0.6393, 0.6487], ["N", "4b", 0.2395, 0.8121, 0.0858]], "relaxed_in": "r²SCAN", "starting_structure": "a calculated one from the Alexandria database"}, "ground_state": {"method": "r²SCAN", "program": "our DFT code", "energy_above_hull_meV_per_atom": 55, "magnetic_order": "none"}, "notes_on_the_results": {"notes": ["Charges from +1 to −1 were calculated, in a supercell of 64 atoms whose images lie 9.8 Å apart. There, at one mean-value k-point, away from Γ, VASP relaxed eleven defect structures with PBEsol, and then, with r²SCAN, the best at each charge that the defect held. A relaxation stops, often at its first step in the second functional, once it is predicted to gain under 4 meV more in the first or 8 meV in the second, and that gain is counted. One that runs out of steps may have up to 50 meV left. The size correction (after Kumagai and Oba) uses a static permittivity of 7.2 to 9.1 by axis. Of three sites it is on the one that is lowest at a charge of −1, by 0.52 and 0.61 eV in PBEsol. Its other charges were started only there, and on another site its levels may differ.", "VASP then ran HSE06 on three of the defect's structures and on the perfect cell, with the atoms held. Those are the states that were stable in r²SCAN or might become so, and the hybrid hasn't tested any other charge. The valence-band top is the perfect cell's highest level, moved by r²SCAN's step from its k-point to the true top, and the gap of 4.0 eV is HSE06's by our DFT code.", "The study in r²SCAN has these doubts. At a charge of +1, but for the move of the valence-band top to HSE06's, holes are bound hardly more deeply than in the perfect crystal, if at all, and may lie on the host. So that charge isn't counted. Whether a charge more positive than 0 is stable isn't known, since that turns on an energy that this method can't give. The hybrid ran only on its structures, so a level beside a charge of +1 isn't settled here either.", "As the Fermi level rises through the gap, the defect's charge goes from 0 to −1. (0/−1) lies 1.71 eV above the valence-band top and 2.26 eV below the conduction-band bottom. No positive state was found to be stable in the gap (though the crossing (+1/0) lies only 0.12 eV inside the valence band).", "Counting from the valence-band top, the study from r²SCAN's energies, in the same gap, has (+1/0) at 0.17 eV; (0/−1) at 1.85 eV. Not all of that study's levels are settled.", "At a charge of −1, it has 1 Si at 1.81 Å, 1 Ge at 1.89 Å and 2 Mg at 2.08 to 2.12 Å, where N had 1 Si at 1.78 Å, 1 Ge at 1.91 Å and 2 Mg at 2.08 to 2.11 Å. At a charge of 0, with one unpaired electron and 62% of the atoms' spin on one C, it has 1 Si at 1.85 Å, 1 Ge at 1.94 Å and 2 Mg at 2.13 to 2.22 Å, where N had 1 Si at 1.78 Å, 1 Ge at 1.91 Å and 2 Mg at 2.08 to 2.11 Å.", "At a charge of +1, HSE06 leaves a force of 0.8 eV/Å, net of any in the perfect cell, on an atom of a localised state that misses being stable by 0.12 eV, so that state might gain up to some tenths of an eV by relaxing.", "HSE06 often makes so wide a gap too narrow, by a few tenths of an eV or, in the widest, by over 2 eV, so levels may lie further from one edge or both than is given, and one just inside the true gap may be missed."]}, "run_times": {"this_property": ["Our DFT code, r²SCAN single point (16 atoms, 54 k-points): 10 s on 4 vCPUs (Intel Xeon 6975P-C).", "Our DFT code, HSE06 single point (16 atoms, 36 k-points): 36 s on 16 vCPUs (Intel Xeon).", "Our DFT code, r²SCAN single point with band energies (16 atoms, 108 k-points, bands at 4 k-points): 10 s on 4 vCPUs (AMD EPYC 9R45).", "Our DFT code, r²SCAN DFPT Γ-point phonons, permittivity and Born charges with their ground state (16 atoms, 54 k-points, further k-points of its own for the field's response): 78 s on 4 vCPUs (AMD EPYC 9R45).", "pydefect, finite-size charge corrections, 13 runs: 2 to 3 s each on 4 vCPUs, summing to 31 s.", "Its runs, timed or not, include those on the perfect crystal, and the semilocal search for the defect's structures."]}}